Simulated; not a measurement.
{"compound": "C8H18Ge2", "formula": "C8H18Ge2", "g_per_mol": 259.5, "smiles": "[CH3][Ge]([CH3])([CH3])[C]#[C][Ge]([CH3])([CH3])[CH3]", "crystal": "This packing is hypothetical. The start is the measured structure of C8H18Si2 (at 102 K, Joachim Bruckmann and Carl Krüger, 1997, doi:10.1107/S0108270197005684; COD 2006827), with its Si replaced by Ge. A real crystal of the compound, if there is one, may pack or join in another way, which would probably make it less volatile. As it's used here, it's in P2_1/c and is made of molecules, with 2 C8H18Ge2 in a primitive cell.", "method": "Plane-wave PAW DFT in VASP 6.6.1, at 520 eV, without spin–orbit coupling. rev-vdW-DF2 relaxed the crystal, with its cell and in its starting symmetry unless a mode at Γ proved clearly unstable, and the free molecule. r²SCAN-D4, r²SCAN+rVV10 and, in all but the dearest crystals, PBE0-D4 are single points on those structures. The compound is taken to stay this crystal and to evaporate whole: melting, other crystal forms, the loss of a ligand and decomposition weren't calculated, so a value doesn't show that it can be sublimed. Each molecule is in a cube that keeps it over 9 Å from its images, with a dipole correction. The crystal's k-mesh is 3×2×2 for its energies, in a primitive cell of 6.1×9.7×10.4 Å. PBE0's exact exchange is cut off at 7 Å in both phases. No larger or smaller molecule was tried in the vapour. Every method shares rev-vdW-DF2's harmonic vibrations. The crystal has no thermal expansion or disorder, which overstates the entropy of sublimation and the pressure. The gas is ideal, with one conformer and any mirror image. Above its melting point the real pressure is the liquid's, which is lower. The vibrations come from finite differences, of 0.007 Å in the gas and 0.015 Å in the crystal, in a cell of 168 atoms at one k-point, with Phonopy and no dipole–dipole correction. Imaginary modes count as real, and none as under 8 cm⁻¹. By our own approximation, each group that can turn has a weak further spring, so that its entropy tends to a free rotor's and doesn't grow without limit.", "known_errors": ["In a check against measurements, rev-vdW-DF2 met our marks for enthalpies and temperatures, but missed our mark for changes between like compounds. They're mostly halides, carbonyls, cyclopentadienyls and β-diketonates, with no amide or alkoxide. Some vibrations, single points and gases' shapes were redone after its first scores.", "On 69 measured crystals the enthalpy's mean error was 13% in rev-vdW-DF2, 13% in r²SCAN-D4, 19% in r²SCAN+rVV10 and 11% in PBE0-D4, with biases of +8%, +3%, +17% and +3%. Part of that is the measurements', as two of one compound differ by 13% on average, in the 39 that have several. In rev-vdW-DF2 the change between 92 like pairs was off by 14 kJ/mol (81% of its mean size), with the right sign in 40 of the 53 changes of 10 kJ/mol or more.", "On 29, the kelvins at which a measured pressure is reached were off by 8%, 12%, 8% and 12%, in that order of methods, and the pressures by a mean 1.0, 1.6, 1.0 and 1.7 powers of ten. For the 16 metal-organics, hypothetical packings included, log10 of the calculated pressure over the measured one averaged +1.2, +1.9, +0.1 and +2.4, and 9 M(acac)3's entropies of sublimation were 12 to 20% too high, which r²SCAN+rVV10's high enthalpies offset.", "Hypothetical packings were off by 24% in 25 enthalpies and 15% in 6 temperatures, in rev-vdW-DF2. The worst temperature, ZrBr4's, was off by -44%.", "A second DFT program, our DFT code, repeated 44 early crystals' static energies on the same structures. It differed by a mean 1.5% in r²SCAN+rVV10, but was always lower in rev-vdW-DF2: by 4 to 7% for compounds with carbon, and by up to 18% for halides.", "In small crystals, 680 eV (six tested) or finer grids (five) moved the static energies by 0.6% at most. Another 3 Å on the least vacuum and the mesh's least repeat (eleven) moved them by up to 0.3%, or 2% in SbI3. A larger cell for the vibrations moved six crystals' entropies by up to 1.6%, and their lowest optical modes by up to 7%, but in 39 whose first cell had forces of over 0.04 eV/Å it moved the entropy by up to 6%, and in 17 of those a low mode by 10 to 58%. ", "For a random 30 early molecules of over 35 atoms, a longer search of the gas's shapes, from another seed, gained at most 0.6 kJ/mol (0.3% of the static energy). "], "spin": {"net_unpaired_electrons": "0", "about": "No other spin of the crystal's own molecule was calculated."}, "sublimation": [{"change": "C8H18Ge2, crystal → C8H18Ge2, gas", "static_energy_kJ_per_mol": {"rev-vdW-DF2": 82.0, "r²SCAN-D4": 76.0, "r²SCAN+rVV10": 81.9, "PBE0-D4": 80.8, "range": "6.0 kJ/mol, 7% of their mean size"}, "enthalpy_at_298_K_kJ_per_mol": {"rev-vdW-DF2": 75.7, "r²SCAN-D4": 69.7, "r²SCAN+rVV10": 75.6, "PBE0-D4": 74.5, "range": "6.0 kJ/mol, 8% of their mean size"}, "entropy_at_298_K_and_1_bar_J_per_mol_K": 215, "zero_point_change_kJ_per_mol": -4.8}], "vapour_pressure_over_the_crystal": {"°C": [-50, 0, 25, 50], "log10_Pa": {"r²SCAN-D4": [-0.1, 2.9, 5.0], "r²SCAN+rVV10": [1.8], "PBE0-D4": [-1.3, 2.0, 3.2, 4.2]}, "K_at_which_it_is_133_Pa_(1_Torr)": {"rev-vdW-DF2": 280, "r²SCAN-D4": 258, "r²SCAN+rVV10": 280, "PBE0-D4": 276, "range": "22 K, 8% of their mean size"}}, "parts_of_the_first_static_energy_kJ_per_mol": {"parting_the_rigid_molecules_in_rev-vdW-DF2": 84.0, "their_relaxing_in_the_gas_in_rev-vdW-DF2": -2.0, "the_D4_term_of_r²SCAN-D4": 49.5, "the_D4_term_of_PBE0-D4": 85.1}, "in_rev-vdW-DF2": {"mean_bonds_Å": {"relaxed_crystal": {"Ge–C": 1.949}, "gas": {"Ge–C": 1.948}}, "crystal": {"density_g_per_cm3": 1.458, "short_contacts_between_molecules_Å": {"C···H": 2.81, "H···H": 2.4, "Ge···H": 3.68}, "lowest_optical_modes_at_Γ_cm-1": "35 41 42 44 46 47 55 58 68 73 74 78", "space_group": "P2_1/c", "hall_symbol": "-P 2ybc", "cell_Å_and_degrees": [6.127, 10.354, 9.687, 90.0, 105.938, 90.0], "fractional_sites": "Ge 0.1194 0.6189 0.3037; C 0.0283 0.5288 0.4523; C 0.2684 0.7794 0.3859; C 0.3301 0.5059 0.2411; C 0.8460 0.6593 0.1495; H 0.3073 0.8377 0.3006; H 0.4269 0.7585 0.4690; H 0.1550 0.8352 0.4339; H 0.3845 0.5519 0.1537; H 0.4813 0.4877 0.3313; H 0.2477 0.4134 0.2024; H 0.7169 0.6999 0.1966; H 0.8865 0.7318 0.0772; H 0.7762 0.5722 0.0883"}, "gas": {"C8H18Ge2": {"search": "The learned potential OrbMol-v2 relaxed 24 shaken starts, with any groups turned, and no other isomer tried. DFT relaxed the shape that it has in the crystal's start, and the potential's lowest. They ended within 0.3 kJ/mol.", "dipole_D": 0.0, "symmetry_within_0.3_Å": {"symmetry_number": 6}, "lowest_modes_cm-1": "8i 38 38 94 94 113 114 127 127 127 127 139", "structure_Å": "Ge 1.295 -1.638 1.424; Ge -1.295 1.638 -1.424; C 0.314 -0.397 0.345; C -0.314 0.397 -0.345; C 2.722 -0.653 2.336; C 0.055 -2.428 2.719; C 2.040 -3.012 0.243; C -2.722 0.653 -2.336; C -0.055 2.428 -2.719; C -2.040 3.012 -0.243; H 3.308 -1.337 2.967; H 2.292 0.135 2.969; H 3.390 -0.188 1.599; H 0.586 -3.149 3.357; H -0.380 -1.644 3.352; H -0.757 -2.949 2.194; H 2.707 -2.551 -0.499; H 2.612 -3.744 0.830; H 1.231 -3.533 -0.287; H -3.308 1.337 -2.967; H -2.292 -0.135 -2.969; H -3.390 0.188 -1.599; H -0.586 3.149 -3.357; H 0.380 1.644 -3.352; H 0.757 2.949 -2.194; H -2.707 2.551 0.499; H -2.612 3.744 -0.830; H -1.231 3.533 0.287"}}}, "doubts": ["Some of these results are doubtful; see the notes after them."], "notes_on_the_results": {"doubts": ["Free C8H18Ge2 has 1 mode under 15 cm⁻¹ in size. Unless it's only a group's turning, such a mode swings too far in the harmonic model, and each may overstate the pressure two to four times."]}, "run_times": ["r²SCAN single point on a molecule, to choose its spin, in VASP (28 atoms): 76 s on 16 vCPUs (AMD EPYC).", "rev-vdW-DF2 relaxation of a crystal and its cell in VASP (56 atoms): 171 s on 16 vCPUs (Intel Xeon).", "rev-vdW-DF2 force constants of a crystal by finite differences in VASP, 2 runs (168 atoms): 3,234 to 3,734 s each on 16 vCPUs (AMD EPYC).", "phonons and free energies from the force constants, in Phonopy (56 atoms): 2 s on 4 vCPUs (AMD EPYC).", "single points on a crystal, up to r²SCAN+rVV10, in VASP (56 atoms): 212 s on 16 vCPUs (AMD EPYC).", "single points on a crystal, up to PBE0, in VASP (56 atoms): 1,117 s on 16 vCPUs (AMD EPYC).", "rev-vdW-DF2 single point on a molecule in its crystal's shape, in VASP (28 atoms): 125 s on 16 vCPUs (AMD EPYC).", "a search of a molecule's shapes, with the learned potential OrbMol-v2 (28 atoms): 28 s on 8 vCPUs (AMD EPYC).", "rev-vdW-DF2 relaxation of a molecule in VASP, 2 runs (28 atoms): 265 to 280 s each on 16 vCPUs (AMD EPYC).", "rev-vdW-DF2 force constants of a molecule by finite differences in VASP (28 atoms): 1,595 s on 16 vCPUs (AMD EPYC).", "single points on a molecule, up to r²SCAN+rVV10, in VASP (28 atoms): 359 s on 16 vCPUs (AMD EPYC).", "single points on a molecule, up to PBE0, in VASP (28 atoms): 128 s on 16 vCPUs (AMD EPYC)."]}